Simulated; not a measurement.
{"formula": "TlI", "space_group": "Cmcm", "property": "surface energy and band edges", "of": {"face": "(0 0 1)", "termination": "TlI, with TlI at 2.59 Å beneath it as cut"}, "method": {"name": "r²SCAN+rVV10 on a slab, with HSE06 for the band edges that are marked so", "program": "dft", "known_error": "In our tests on ten faces, ionisation energies were on average 0.4 eV off in HSE06 and 0.8 in r²SCAN, and up to 1.1 and 1.7 too low (MgO), and seven faces' affinities 0.3 and 0.4 eV off on average, and up to 0.9 and 1.2; the surface energy is untested."}, "notes": ["The cut breaks 13.5 Tl–I (3.49 Å) bonds per nm², besides 3.4 Tl–Tl (3.72 Å) contacts, for the two new faces together.", "The slab is bare and stoichiometric. A learned potential (PET-OMat) chose its cut and starting positions, from which r²SCAN+rVV10 relaxed it, with its middle held. A reconstruction may have been missed.", "The remaining notes are on the crystal's structure and ground state.", "Without spin–orbit coupling, the gap in r²SCAN+rVV10 of a halide of Tl or Pb is typically about 10% too narrow.", "With spin–orbit coupling a gap in r²SCAN+rVV10 is usually too narrow, so it needn't be nearer the real one than the gap without."], "structure": {"cell": {"a": 4.598, "b": 12.843, "c": 5.174}, "sites": [["Tl", "4c", 0, 0.1041, 0.25], ["I", "4c", 0, 0.3625, 0.25]], "relaxed_in": "r²SCAN+rVV10", "starting_structure": "a measured one from the Crystallography Open Database", "slab": {"atoms": 16, "thickness_A": 20.7, "surface_cell": {"a": 4.6, "b": 6.82, "gamma": 109.7}}}, "values": {"surface_energy_J_per_m2": 0.27, "ionisation_energy_eV": 5.63, "electron_affinity_eV": 3.23, "ionisation_energy_hse06_eV": 5.75, "electron_affinity_hse06_eV": 3.13, "gap_at_face_eV": 2.4, "tensile_surface_stress_averaged_over_directions_N_per_m": 0.3, "outer_atoms_move_out_from_slab_middle_A": {"Tl": -0.11, "I": -0.01}}, "measured": ["Measured on TlI (Cmcm): electron affinity 3 eV.", "Measured on TlI (Cmcm): electron affinity 3 eV (p-type).", "Measured on TlI (Cmcm): ionisation energy 5.6 eV (photoelectric emission)."], "ground_state": {"method": "r²SCAN+rVV10", "program": "dft", "energy_above_hull_meV_per_atom": 0, "magnetic_order": "none"}, "notes_on_the_results": {"notes": ["The values leave out spin–orbit coupling, which takes the crystal's gap from 2.40 to 1.87 eV, and can move both band edges.", "Another cut of this face gives 0.29 J/m²."]}, "run_times": {"this_property": ["The learned potential PET-OMat, first guess at the structure, which DFT may not use (4 atoms): 9 s on 4 vCPUs (AMD EPYC).", "The learned potential PET-OMat, screening and relaxations of candidate slabs, 3 runs (at most 128 atoms): from 20 s (1 face) to 62 s (12 faces) on 16 vCPUs (Intel Xeon), summing to 1.7 min.", "r²SCAN+rVV10 relaxation in a fixed cell (8 atoms, 16 k-points, cell with vacuum, 3 steps): 16 s on 4 vCPUs (Intel Xeon).", "r²SCAN+rVV10 relaxation in a fixed cell, 9 runs (cell with vacuum): from 6 s (12 atoms, 16 k-points, 5 steps) to 48 s (32 atoms, 6 k-points, 4 steps) on 16 vCPUs, summing to 4.2 min.", "r²SCAN+rVV10 single point, 13 runs: from 5 s (4 atoms, 75 k-points) to 50 s (24 atoms, 4 k-points, cell with vacuum) on 4 vCPUs (Intel Xeon), summing to 4.4 min.", "r²SCAN+rVV10 single point, 6 runs (9 k-points, cell with vacuum): from 13 s (20 atoms) to 38 s (32 atoms) on 16 vCPUs (Intel Xeon), summing to 2.3 min.", "r²SCAN+rVV10 single point with band energies, 5 runs (cell with vacuum): from 14 s (12 atoms, 20 k-points, bands at 28 k-points) to 75 s (32 atoms, 9 k-points, bands at 17 k-points) on 16 vCPUs (Intel Xeon), summing to 4.1 min.", "r²SCAN+rVV10 single point with band energies, 2 runs (4 atoms, bands at 1 k-point): 5 s (48 k-points) and 8 s (75 k-points) on 4 vCPUs (Intel Xeon).", "HSE06 single point with band energies (4 atoms, 75 k-points, bands at 7 k-points): 17 s on 16 vCPUs (Intel Xeon).", "HSE06 single point, 5 runs (cell with vacuum): from 12 s (8 atoms, 9 k-points) to 54 s (24 atoms, 4 k-points) on 16 vCPUs (Intel Xeon), summing to 2.9 min.", "Together these used 4.5 vCPU-hours.", "These runs were for 5 cuts of its faces together."]}}